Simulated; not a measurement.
{"formula": "C10H10Cl2Cr2N2O6", "space_group": "P2_1/c", "property": "refractive index and optical absorption", "method": {"name": "r²SCAN+rVV10 by independent particles, moved to HSE06's gap, without excitons, local fields, phonons or spin–orbit coupling", "program": "dft", "known_error": "In our tests on three crystals of molecules or rare-gas atoms the refractive index was 6 to 9% too high, partly because their relaxed cells are denser than the measured ones."}, "notes": ["The onsets rest on HSE06's gap, which is too narrow in such crystals, and leave out excitons, which lower a real edge and so take back much of that error, or reverse it. In our two tests, that gap lay 0.3 and 0.4 eV above the measured edge of absorption.", "Coordinates of k are in the reciprocal axes of the conventional cell.", "The remaining notes are on the crystal's structure and ground state.", "In a crystal of molecules, the gap in r²SCAN+rVV10 was typically 35 to 45% narrower than by G₀W₀ in our tests."], "structure": {"cell": {"a": 5.444, "b": 11.476, "c": 12.189, "beta": 109.87}, "sites": [["N", "4e", 0.0548, 0.2027, 0.4543], ["H", "4e", 0.0653, 0.1155, 0.4376], ["H", "4e", 0.1551, 0.6683, 0.9374], ["H", "4e", 0.2045, 0.6221, 0.398], ["H", "4e", 0.2448, 0.0454, 0.8776], ["H", "4e", 0.2675, 0.2579, 0.8481], ["Cr", "4e", 0.4604, 0.5169, 0.8067], ["C", "4e", 0.0135, 0.0632, 0.9916], ["C", "4e", 0.0741, 0.737, 0.9752], ["C", "4e", 0.0984, 0.6461, 0.4553], ["C", "4e", 0.1519, 0.1037, 0.9212], ["C", "4e", 0.1688, 0.2214, 0.9036], ["O", "4e", 0.1887, 0.0289, 0.3145], ["O", "4e", 0.2997, 0.5139, 0.0782], ["O", "4e", 0.5056, 0.033, 0.1928], ["Cl", "4e", 0.4454, 0.7059, 0.7906]], "relaxed_in": "r²SCAN+rVV10", "starting_structure": "a measured one from the Crystallography Open Database"}, "values": {"refractive_index_at_long_wavelengths": 1.91, "electronic_permittivity": 3.66, "refractive_index_at_589_nm": 1.98, "refractive_index_at_589_nm_by_polarisation": {"at 51° from a": 1.83, "along b": 2.05, "at 31° from c": 2.05}, "birefringence_at_long_wavelengths": 0.202, "birefringence_at_589_nm": 0.221, "abbe_number": 18, "onset_of_direct_absorption_at_1_per_μm_eV": 3.94, "onset_above_band_gap_eV": 0.05, "onset_of_direct_absorption_at_10_per_μm_eV": 4.28, "direct_absorption_at_589_nm_per_μm": 0, "efficiency_of_an_ideal_solar_cell_0.5_μm_thick_by_direct_absorption_percent": 0.0}, "ground_state": {"method": "r²SCAN+rVV10", "program": "dft", "energy_above_hull_meV_per_atom": 341, "magnetic_order": "none"}, "notes_on_the_results": {"notes": ["Every transition is moved up by 1.11 eV, which makes the least direct gap 3.94 eV, as in HSE06. The band gap in HSE06 is 3.89 eV, and without phonons nothing is absorbed between the two.", "The transition across r²SCAN+rVV10's least direct gap, at the zone-boundary point k = (0.5, 0, 0), is forbidden or nearly so: its Kane energy 2|p|²/m is under 0.01 eV. The first transition at that point whose mean Kane energy is 1 eV or more lies 0.74 eV higher.", "Some polarisation reaches 1 per μm at 3.94 eV, and at 4.18 eV all of them do, a spread of 0.25 eV. The first polarisation lies at 8° from c and the last at 5° from a, 84° apart.", "Up to 11 eV, the mean ε₂, smoothed by 0.1 eV, has 6 peaks, of which the lowest in energy and the most prominent are 7.7 at 4.9 eV, 3.7 at 5.7 eV, 5.1 at 7.2 eV and 3.3 at 8.0 eV.", "The remaining notes are on the crystal's structure and ground state.", "Its volume ends 8% smaller than in the measured structure from which it began. The calculation leaves out thermal and zero-point expansion."]}, "run_times": {"this_property": ["HSE06 single point with band energies (64 atoms, 12 k-points, bands at 4 k-points): 74 s on 32 vCPUs (Intel Xeon).", "r²SCAN+rVV10 single point with independent-particle optics (64 atoms, 36 k-points, 18-point k-mesh for the optics, 324 bands, k·p interpolation between the k-points): 2.5 min on 16 vCPUs (Intel Xeon).", "r²SCAN+rVV10 single point with independent-particle optics (64 atoms, 36 k-points, 1 k-point for the optics, 113 empty bands): 69 s on 16 vCPUs (Intel Xeon).", "Together these used 98 vCPU-minutes."]}}